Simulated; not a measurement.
{"formula": "Gd2Au2Sn", "space_group": "P4/mbm", "property": "surface energy and work function", "of": {"face": "(1 1 0)", "terminations": ["half a plane of Gd, with 2 Sn at 0.88 Å beneath it as cut", "half a plane of Gd, with Au at 0.51 Å beneath it as cut"]}, "method": {"name": "r²SCAN on a slab", "program": "dft", "known_error": "In our r²SCAN tests on four faces of Fe and Ni, work functions were 0.25 to 1.0 eV too low, and Fe's mean surface energy matched measurement; other magnets' are untested."}, "notes": ["The slab was started in the crystal's magnetic order, and no other was tried at the face.", "The surface stress is rough: in our test on one face of a metal, it went from 0.8 to 1.9 N/m with the mesh and the thickness.", "The moments are sizes, for each element's outermost atoms, however deep those lie. Each is within a sphere whose radius is about 0.4 of its atom's shortest bond, so a change in that bond at the face changes the value by that alone.", "The cut leaves half of one plane on each side, and a face that ends in a whole plane can have very different values.", "The slab's two sides differ, so its energy and stress are their means, and any pair of numbers is in the order of the terminations.", "The slab is bare and stoichiometric. A learned potential (PET-OMat, with Tb for Gd) chose its cut and starting positions, from which r²SCAN relaxed it, with its middle held. A reconstruction may have been missed, and no other thickness was tried.", "The values leave out spin–orbit coupling.", "The remaining notes are on the crystal's structure and ground state.", "r²SCAN can choose the wrong magnetic order in a metal."], "caution": "The crystal's structure or ground state is in some doubt; see the notes after the results.", "structure": {"cell": {"a": 7.917, "c": 3.83}, "sites": [["Gd", "4g", 0.1717, 0.6717, 0], ["Au", "4h", 0.3736, 0.8736, 0.5], ["Sn", "2b", 0, 0, 0.5]], "relaxed_in": "r²SCAN", "starting_structure": "a calculated one from the Materials Project", "slab": {"atoms": 80, "thickness_A": 11.2, "surface_cell": {"a": 7.66, "b": 22.39, "gamma": 90.0}}}, "values": {"mean_surface_energy_J_per_m2": 1.15, "work_function_eV": [3.87, 3.71], "mean_tensile_surface_stress_averaged_over_directions_N_per_m": 1.2, "outer_atoms_move_out_from_slab_middle_A": [{"Gd": -0.21}, {"Gd": -0.24}], "moment_within_spheres_of_topmost_atoms_μB": [{"Gd": 7.11}, {"Gd": 7.15}], "their_moment_within_spheres_in_the_crystal_μB": [{"Gd": 7.09}, {"Gd": 7.09}]}, "ground_state": {"method": "r²SCAN", "program": "dft", "energy_above_hull_meV_per_atom": 35, "magnetic_order": "antiferromagnetic"}, "notes_on_the_results": {"notes": ["The cut breaks 14.0 Gd–Sn (3.49 to 3.51 Å), 11.7 Gd–Au (2.96 to 3.06 Å) and 9.3 Au–Sn (3.11 to 3.13 Å) bonds per nm², for the two new faces together.", "Another cut of this face gives 1.15 J/m², as the mean of its two sides.", "Another cut of this face gives 1.13 J/m².", "The remaining notes are on the crystal's structure and ground state.", "In its magnetic order, a distortion shifts atoms by up to 0.01 Å, which is averaged out in the structure that is given."]}, "run_times": {"this_property": ["The learned potential PET-OMat, first guess at the structure, which DFT may not use (20 atoms): 14 s on 4 vCPUs (AMD EPYC).", "The learned potential PET-OMat, screening and relaxations of candidate slabs, 3 runs (at most 96 atoms): from 1.8 min (1 face) to 4.3 min (8 faces) on 16 vCPUs (AMD EPYC), summing to 8.1 min.", "r²SCAN relaxation in a fixed cell, 5 runs (spin-polarised, cell with vacuum): from 5.5 min (40 atoms, 20 k-points, 6 steps) to 21 min (80 atoms, 15 k-points, 6 steps) on 16 vCPUs (Intel Xeon), summing to 56 min.", "r²SCAN relaxation in a fixed cell (80 atoms, 10 k-points, spin-polarised, cell with vacuum, 5 steps): 18 min on 32 vCPUs (Intel Xeon).", "r²SCAN single point, 10 runs (spin-polarised): from 2.8 min (20 atoms, 576 k-points) to 14 min (40 atoms, 252 k-points) on 16 vCPUs, summing to 80 min.", "r²SCAN single point (80 atoms, 24 k-points, spin-polarised, cell with vacuum): 15 min on 32 vCPUs (Intel Xeon).", "Together these used 56 vCPU-hours.", "These runs were for 6 cuts of its faces together."]}}